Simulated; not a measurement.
{"formula": "CsCoF3", "space_group": "C2/m", "property": "refractive index and optical absorption", "method": {"name": "r²SCAN+U by independent particles, moved to HSE06's gap, without excitons, local fields, phonons or spin–orbit coupling", "program": "dft", "known_error": "We have no test on magnets, and in our tests on 54 other crystals with direct gaps over 1.2 eV, it missed the refractive index measured below the gap by 3% on average."}, "notes": ["Those differ slightly, which adds to the error of any difference between the runs, and can by itself fail a check.", "In a magnet one shift for all transitions is crude, and those within an ion's own shell, which colour many such crystals, are missing.", "The onsets share the error of HSE06's gap. In our tests on 44 magnetic insulators of 3d metals, HSE06 missed the measured gap, mostly an edge of absorption, by 0.7 eV on average, and was usually too wide.", "The remaining notes are on the crystal's structure and ground state.", "In our tests on five chlorides and bromides, the gap in r²SCAN with a U was up to 1.5 eV too narrow. We have tested no fluoride, whose gap may be several eV too narrow.", "r²SCAN+U can choose the wrong magnetic order, or give one to a crystal that really has none.", "With a U, an order of the d orbitals can distort a crystal far more than it really does."], "caution": "Some of these results are doubtful; see the notes after them.", "values": {"refractive_index_at_long_wavelengths": 1.56, "electronic_permittivity": 2.44, "refractive_index_at_589_nm": 1.57, "refractive_index_at_589_nm_by_polarisation": {"at 3° from a": 1.57, "along b": 1.57, "nearly perpendicular to the ab plane": 1.58}, "birefringence_at_long_wavelengths": 0.012, "birefringence_at_589_nm": 0.014, "abbe_number": 70, "onset_of_direct_absorption_at_1_per_μm_eV": 4.89, "onset_above_band_gap_eV": 0.07, "onset_of_direct_absorption_at_10_per_μm_eV": 4.94, "direct_absorption_at_589_nm_per_μm": 0, "efficiency_of_an_ideal_solar_cell_0.5_μm_thick_by_direct_absorption_percent": 0.0}, "structure": {"cell": {"a": 10.745, "b": 6.199, "c": 8.303, "beta": 115.33}, "sites": [["Cs", "2a", 0, 0, 0], ["Cs", "4i", 0.2129, 0, 0.64], ["Co", "2d", 0, 0.5, 0.5], ["Co", "4i", 0.3774, 0, 0.1335], ["F", "2b", 0, 0.5, 0], ["F", "4e", 0.25, 0.25, 0], ["F", "4i", 0.2964, 0, 0.3203], ["F", "8j", 0.0114, 0.2841, 0.3215]], "relaxed_in": "r²SCAN+U (U = 2.3 eV on Co)", "starting_structure": "a measured one from the Crystallography Open Database"}, "ground_state": {"method": "r²SCAN+U", "program": "dft", "energy_above_hull_meV_per_atom": 0, "magnetic_order": "antiferromagnetic"}, "notes_on_the_results": {"notes": ["Every transition is moved up by 1.05 eV, which makes the least direct gap 4.85 eV, as in HSE06. The band gap in HSE06 is 4.82 eV, and without phonons nothing is absorbed between the two.", "The transition across r²SCAN+U's least direct gap is forbidden or nearly so: its Kane energy 2|p|²/m is under 0.01 eV. No transition at that point up to 3.0 eV higher has a mean Kane energy of 1 eV. But absorption is strong just above that gap, so the transition across the least direct gap doesn't describe the edge.", "Some polarisation reaches 1 per μm at 4.88 eV, but from 5.26 to 5.94 eV none does, and only at 6.07 eV do they all. The first polarisation lies nearly perpendicular to the ab plane and the last along b, 90° apart. In between, the strongest absorption falls back to 0.00 per μm, at 5.48 eV.", "Up to 12 eV, the mean ε₂, smoothed, has peaks of 0.62 at 7.2 eV, 1.1 at 8.8 eV, 1.7 at 9.8 eV and 1.7 at 11.2 eV.", "A weaker band lies below the main absorption, and the onset at 1 per μm may be either's.", "The remaining notes are on the crystal's structure and ground state.", "The crystal's structure is within 0.1 Å of space group R-3m.", "The crystal's relaxation began in space group R-3m with 15 atoms in the primitive cell, and didn't keep that symmetry."]}, "run_times": {"this_property": ["HSE06 single point with band energies (30 atoms, 15 k-points, bands at 5 k-points, spin-polarised): 89 s on 16 vCPUs (AMD EPYC).", "PBEsol+U single point, 2 runs (30 atoms, 9 k-points, spin-polarised): 20 to 23 s each on 4 vCPUs (AMD EPYC).", "PBEsol+U search for the lowest filling of the orbitals (30 atoms, 9 k-points, spin-polarised, light settings): 8.4 min on 4 vCPUs (AMD EPYC).", "HSE06 single point with band energies (30 atoms, 15 k-points, bands at 5 k-points, spin-polarised): 22 min on 16 vCPUs (AMD EPYC).", "r²SCAN+U single point with independent-particle optics, 2 runs (30 atoms, 72 k-points, spin-polarised): 67 s (1 k-point for the optics, 86 empty bands) and 56 min (131 empty bands) on 16 vCPUs (AMD EPYC).", "Together these used 22 vCPU-hours."]}}